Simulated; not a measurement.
{"formula": "C15H10ClNO4S", "space_group": "P-1", "property": "band gap", "method": {"name": "HSE06, without phonons or spin–orbit coupling, but for the values that name the coupling", "program": "dft", "known_error": ""}, "notes": ["Coordinates of k are in the reciprocal axes of the conventional cell."], "caution": "The crystal's structure or ground state is in some doubt; see the notes after the results.", "structure": {"cell": {"a": 4.588, "b": 11.802, "c": 12.535, "alpha": 79.53, "beta": 87.26, "gamma": 89.32}, "sites": [["C", "2i", -0.0294, 0.1831, 0.3586], ["C", "2i", 0.1115, 0.0891, 0.3156], ["C", "2i", 0.1131, 0.5915, 0.2852], ["C", "2i", 0.0927, 0.0783, 0.2063], ["C", "2i", 0.2333, 0.7451, 0.698], ["C", "2i", 0.1773, 0.6341, 0.1758], ["C", "2i", 0.2248, 0.9881, 0.1649], ["C", "2i", 0.2713, 0.0058, 0.3829], ["C", "2i", 0.2571, 0.497, 0.3407], ["C", "2i", 0.3613, 0.6516, 0.6511], ["C", "2i", 0.4618, 0.5158, 0.8254], ["C", "2i", 0.3838, 0.907, 0.2334], ["C", "2i", 0.4076, 0.9163, 0.342], ["C", "2i", 0.3943, 0.5808, 0.1215], ["C", "2i", 0.5316, 0.5585, 0.7157], ["H", "2i", 0.0837, 0.7398, 0.5243], ["H", "2i", 0.0628, 0.7087, 0.1343], ["H", "2i", 0.2141, 0.4676, 0.4269], ["H", "2i", 0.2862, 0.5539, 0.8678], ["H", "2i", 0.2074, 0.982, 0.0803], ["H", "2i", 0.2824, 0.0123, 0.4675], ["H", "2i", 0.5099, 0.7442, 0.8312], ["H", "2i", 0.4682, 0.1471, 0.6046], ["H", "2i", 0.5099, 0.1634, 0.798], ["H", "2i", 0.544, 0.3836, 0.9622], ["O", "2i", 0.0511, 0.1977, 0.4553], ["O", "2i", 0.2097, 0.8451, 0.9678], ["O", "2i", 0.1589, 0.2797, 0.0893], ["O", "2i", 0.323, 0.6478, 0.5536], ["N", "2i", 0.311, 0.7664, 0.7997], ["S", "2i", -0.0648, 0.1922, 0.1186], ["Cl", "2i", 0.1499, 0.339, 0.6459]], "relaxed_in": "r²SCAN+rVV10", "starting_structure": "a measured one from the Crystallography Open Database"}, "values": {"band_gap_eV": 2.66, "gap_type": "indirect", "valence_top_at": "zone-boundary point k = (0.5, 0.5, 0.5)", "conduction_bottom_at": "zone-boundary point k = (0, 0, 0.5)", "least_direct_gap_eV": 2.77, "least_direct_gap_at": "zone-boundary point k = (0, 0, 0.5)", "band_gap_with_spin_orbit_eV": 2.66}, "ground_state": {"method": "r²SCAN+rVV10", "program": "dft", "energy_above_hull_meV_per_atom": 291, "band_gap_eV": 1.94, "magnetic_order": "none"}, "notes_on_the_results": {"notes": ["Spin–orbit coupling doesn't change the gap in r²SCAN on this structure, and so is taken not to change HSE06's.", "The remaining notes are on the crystal's structure and ground state.", "The crystal's relaxation moved far from the starting structure.", "Its volume ends 7% smaller than in the measured structure from which it began. The calculation leaves out thermal and zero-point expansion."]}, "run_times": {"this_property": ["HSE06 single point with band energies (64 atoms, 20 k-points, bands at 6 k-points): 26 s on 32 vCPUs (AMD EPYC).", "r²SCAN single point, 2 runs (64 atoms): 16 s (72 k-points) and 17 s (16 k-points) on 16 vCPUs.", "r²SCAN single point with band energies, 2 runs (64 atoms, 16 k-points): 30 s (bands at 96 k-points) and 36 s (bands at 30 k-points) on 16 vCPUs.", "r²SCAN+SOC single point with band energies (64 atoms, 16 k-points, with a search for the band edges over many further k-points): 26 s on 16 vCPUs (AMD EPYC).", "Together these used 47 vCPU-minutes.", "Of these, the runs added for a study of the band edges with spin–orbit coupling (methods run: r²SCAN, r²SCAN+SOC) used 33 vCPU-minutes.", "A calculation may also rest on runs that weren't added for it."]}}